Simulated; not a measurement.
{"formula": "TlPuBr5", "space_group": "C2/c", "property": "refractive index and optical absorption", "method": {"name": "r²SCAN+rVV10 by independent particles, moved to HSE06's gap, without excitons, local fields, phonons or spin–orbit coupling", "program": "dft", "known_error": "We have no test on magnets, and in our tests on 54 other crystals with direct gaps over 1.2 eV, it missed the refractive index measured below the gap by 3% on average."}, "notes": ["Spin–orbit coupling, which is left out, splits a partly filled f shell, and may change the gap and this spectrum markedly.", "The onsets share the error of HSE06's gap. We have no test on such magnets, and in our tests on four magnetic dioxides of actinides HSE06 missed the measured gap by 0.3 eV on average.", "The remaining notes are on the crystal's structure and ground state.", "A partly filled 5f shell has several states in r²SCAN, and a calculation can end in one that is up to 0.1 eV per atom above the lowest, with another gap and another ranking of the magnetic orders.", "r²SCAN puts the filled 5f levels of plutonium too high and the empty ones too low, so the real gap may be much wider than r²SCAN's, as it was by 1.5 to 2 eV in our tests of three dioxides.", "r²SCAN+rVV10 can choose the wrong magnetic order, or give one to a crystal that really has none."], "caution": "Some of these results are doubtful; see the notes after them.", "structure": {"cell": {"a": 12.192, "b": 7.502, "c": 11.461, "beta": 114.38}, "sites": [["Tl", "4e", 0, 0.4962, 0.25], ["Pu", "4a", 0, 0, 0], ["Br", "4e", 0, 0.039, 0.25], ["Br", "8f", 0.1179, 0.3168, 1.0332], ["Br", "8f", 0.2059, 0.1819, 0.6241]], "relaxed_in": "r²SCAN+rVV10", "starting_structure": "a calculated one from the Alexandria database"}, "values": {"refractive_index_at_long_wavelengths": 2.14, "electronic_permittivity": 4.56, "refractive_index_at_589_nm": 2.49, "refractive_index_at_589_nm_by_polarisation": {"at 31° from c": 2.37, "along b": 2.53, "at 55° from a": 2.56}, "birefringence_at_long_wavelengths": 0.118, "birefringence_at_589_nm": 0.185, "abbe_number": null, "onset_of_direct_absorption_at_1_per_μm_eV": 1.82, "onset_above_band_gap_eV": 0.17, "onset_of_direct_absorption_at_10_per_μm_eV": 2.31, "direct_absorption_at_589_nm_per_μm": 4.8, "efficiency_of_an_ideal_solar_cell_0.5_μm_thick_by_direct_absorption_percent": 23.7}, "ground_state": {"method": "r²SCAN+rVV10", "program": "dft", "energy_above_hull_meV_per_atom": 63, "magnetic_order": "ferromagnetic"}, "notes_on_the_results": {"notes": ["Every transition is moved up by 1.02 eV, which makes the least direct gap 1.71 eV, as in HSE06. The band gap in HSE06 is 1.65 eV, and without phonons nothing is absorbed between the two.", "The transition across r²SCAN+rVV10's least direct gap, at Γ, is forbidden or nearly so: its Kane energy 2|p|²/m is under 0.01 eV. No transition at that point up to 3.0 eV higher has a mean Kane energy of 1 eV.", "Some polarisation reaches 1 per μm at 1.81 eV, and at 1.95 eV all of them do, a spread of 0.14 eV. The first polarisation lies along b and the last at 18° from a, 90° apart.", "Up to 9 eV, the mean ε₂, smoothed by 0.1 eV, has peaks of 2.0 at 2.4 eV and 5.5 at 6.8 eV.", "Light of 589 nm lies above the direct gap, so the index there is the real part of a complex one, which we haven't tested and which can change fast with the wavelength. The mean index doesn't rise from 656 nm to 486, where it is 2.40 and 2.21, so it has no Abbe number.", "Sunlight (AM1.5G) offers 24.1 mA/cm² above the band gap of 1.65 eV, of which a film 500 nm thick on a mirror, with no reflection at its front, absorbs 19.2 by direct transitions. With only the radiative loss of a perfect absorber with that gap, a film's efficiency would be 23.7%. That is as uncertain as the absorption near the edge.", "The shift exceeds the gap that it corrects, so the strength of the absorption near the edge is uncertain. Where that absorption is strong, the index is uncertain too, even at long wavelengths. In a magnet one shift for all transitions is crude, and those within an ion's own shell, which colour many such crystals, are missing. With Tl and Pu, spin–orbit coupling could lower the edge by anything from almost nothing to about 1.2 eV, and no value from this spectrum is corrected for that. If p, d or f levels of Tl and Pu form a band edge, spin–orbit coupling mixes them, which can brighten a weak or forbidden transition, though not one that parity forbids, and can shrink the spread between polarisations. r²SCAN+rVV10 misplaces the f levels of Pu, so the transitions from or to them are unreliable.", "The remaining notes are on the crystal's structure and ground state.", "The crystal's relaxation moved far from the starting structure.", "The ground state's moments on plutonium are the spins alone, without the orbital moments that spin–orbit coupling brings. The real moments on plutonium, and their order, may be quite different, or they may vanish."]}, "run_times": {"this_property": ["HSE06 single point with band energies, 2 runs (14 atoms, 18 k-points, bands at 5 k-points, spin-polarised): 10 to 20 min each on 16 vCPUs (Intel Xeon).", "PBEsol+U single point, 2 runs (14 atoms, 9 k-points, spin-polarised): 17 to 55 s each on 4 vCPUs (Intel Xeon).", "PBEsol+U search for the lowest filling of the orbitals (14 atoms, 9 k-points, spin-polarised, light settings): 2.2 min on 4 vCPUs (Intel Xeon).", "r²SCAN+rVV10 single point with independent-particle optics, 2 runs (14 atoms, 128 k-points, spin-polarised): 4.3 min (1 k-point for the optics, 48 empty bands) and 22 min (106 empty bands, k·p interpolation between the k-points) on 16 vCPUs (Intel Xeon).", "Together these used 15 vCPU-hours."]}}